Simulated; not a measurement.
{"formula": "BaAl4As2O12", "space_group": "I4/m", "property": "spin–orbit splittings at the band edges", "method": {"name": "r²SCAN with spin–orbit coupling", "program": "dft", "known_error": "In our tests on 11 semiconductors with no atom heavier than tellurium, r²SCAN's split-off energies were typically 5% under the measured ones (in Carrier and Wei, arXiv:cond-mat/0403409), while its gaps are usually too narrow, and its spin splittings have had only one test against measurement (Sakano et al., arXiv:1205.3005)."}, "notes": ["The bands, and so the gap, were made self-consistent with spin–orbit coupling, with no atom moved.", "The crystal has an inversion, which with time reversal keeps every level twofold, so no band's spins are split.", "The remaining notes are on the crystal's structure and ground state.", "The gap in r²SCAN is typically 20 to 30% too narrow, by our tests."], "values": {"r²SCAN_gap_without_the_coupling_eV": 4.72, "r²SCAN_gap_with_the_coupling_eV": 4.72, "valence_top_at": "Γ", "conduction_bottom_at": "Γ", "valence_spin_splitting_meV": 0, "valence_spin_splitting_coefficient_α_eV_Å": 0, "conduction_spin_splitting_meV": 0, "conduction_spin_splitting_coefficient_α_eV_Å": 0}, "structure": {"cell": {"a": 9.646, "c": 8.463}, "sites": [["Ba", "4e", 0, 0, 0.2157], ["Al", "16i", 0.1499, 0.337, 0.1653], ["As", "8h", 0.1672, 0.6505, 0], ["O", "8h", 0.1565, 0.1989, 0], ["O", "8h", 0.1613, 0.4641, 0], ["O", "16i", 0.0429, 0.6681, 0.1625], ["O", "16i", 0.153, 0.2049, 0.3387]], "relaxed_in": "r²SCAN", "starting_structure": "a guess, made by putting other elements into another crystal's structure, and relaxing or resizing it with learned potentials"}, "ground_state": {"method": "r²SCAN", "program": "dft", "energy_above_hull_meV_per_atom": 0, "magnetic_order": "none"}, "notes_on_the_results": {"notes": ["Without the coupling, neither edge is a threefold level that lies clear of the other bands, so no split-off energy is given."]}, "run_times": {"this_property": ["r²SCAN+SOC single point with band energies (38 atoms, 3×3×3 k-mesh, with a search for the band edges over many further k-points): 20 s on 16 vCPUs (AMD EPYC)."]}}